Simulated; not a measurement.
{"formula": "CaSeO4", "space_group": "I4_1/a", "property": "point defect", "of": {"defect": "Co on Ca's site"}, "method": {"name": "HSE06 supercell at one k-point, with the atoms held where r²SCAN left them after a search in PBEsol, and corrected for its size", "program": "VASP 6.6.1, with our DFT code for the band gap and the permittivities, and pydefect 0.10.1 for the correction", "known_error": "Twelve levels of V to Ni in five semiconductors, none an oxide or halide, lay 0.2 eV too near the valence band on average and up to 0.75."}, "notes": ["Charges from +3 to −3 were calculated, in a supercell of 60 atoms whose images lie 9.9 Å apart. There, at one mean-value k-point, away from Γ, VASP relaxed 43 defect structures with PBEsol, and then, with r²SCAN, the best at each charge that the defect held. A relaxation stops, often at its first step in the second functional, once it is predicted to gain under 4 meV more in the first or 8 meV in the second, and that gain is counted. One that runs out of steps may have up to 50 meV left. The size correction (after Kumagai and Oba) uses a static permittivity of 8.7 to 10.1 by axis.", "Only the nearest neighbours are listed, so longer bonds may be left out.", "The remaining notes are on the crystal's structure and ground state.", "The gap in r²SCAN is typically 20 to 30% too narrow, by our tests."], "caution": "Some of these results are doubtful; see the notes after them.", "structure": {"origin_choice": 2, "cell": {"a": 5.055, "c": 11.631}, "sites": [["Ca", "4a", 0, 0.25, 0.125], ["Se", "4b", 0, 0.25, 0.625], ["O", "16f", 0.1319, 0.009, 0.7014]], "relaxed_in": "r²SCAN", "starting_structure": "a calculated one from the Materials Project"}, "values": {"host_band_gap_eV": 5.78, "stable_charges": [3, 1, 0, -2], "further_charges_may_be_stable": true, "transition_levels": [{"charges": "+3/+1", "above_valence_band_eV": 0.03, "below_conduction_band_eV": 5.75}, {"charges": "+1/0", "above_valence_band_eV": 0.48, "below_conduction_band_eV": 5.3}, {"charges": "0/-2", "above_valence_band_eV": 4.4, "below_conduction_band_eV": 1.37}]}, "ground_state": {"method": "r²SCAN", "program": "our DFT code", "energy_above_hull_meV_per_atom": 0, "magnetic_order": "none"}, "notes_on_the_results": {"notes": ["VASP then ran HSE06 on seven of the defect's structures and on the perfect cell, with the atoms held. Those are the states that were stable in r²SCAN or might become so, with any other spin that lay lowest in PBEsol but that neither of the two could hold, and the hybrid hasn't tested any other charge. The valence-band top is the perfect cell's highest level, moved by r²SCAN's step from its k-point to the true top, and the gap of 5.8 eV is HSE06's by our DFT code.", "As the Fermi level rises through the gap, the defect's charge goes from +3 to +1, then 0, then −2. (+3/+1) lies 0.03 eV above the valence-band top and 5.75 eV below the conduction-band bottom. It takes more than one electron at once, but there the charge +2 lies 0.09 eV higher, so near that a negative U isn't shown. (+1/0) lies 0.48 eV above the valence-band top and 5.30 eV below the conduction-band bottom. (0/−2) lies 4.40 eV above the valence-band top and 1.37 eV below the conduction-band bottom. It takes more than one electron at once (negative U), and there the charge −1 lies 0.60 eV higher.", "Counting from the valence-band top, the study from r²SCAN's energies, in the same gap, has (+3/+1) at 0.20 eV; (+1/0) at 1.17 eV; (0/−2) at 4.21 eV; (−2/−3) at 5.54 eV.", "At a charge of +1, with four unpaired electrons and 81% of the atoms' spin on one Co, it has 5 O at 1.94 to 2.14 Å, where Ca had 8 O at 2.44 to 2.50 Å (of which 3 O are now 2.91 to 3.10 Å away), and lies 0.7 Å off the site. At a charge of 0, with three unpaired electrons and 95% of the atoms' spin on one Co, it has 5 O at 2.02 to 2.27 Å, where Ca had 8 O at 2.44 to 2.50 Å (of which 3 O are now 2.75 to 2.99 Å away), and lies 0.5 Å off the site. At a charge of +3, with four unpaired electrons and 72% of the atoms' spin on one Co, it has 7 O at 1.98 to 2.69 Å, where Ca had 8 O at 2.44 to 2.50 Å (of which 1 O is now 2.98 Å away), and lies 0.6 Å off the site, and one O atom has moved 1.2 Å towards the defect's site, and two O have formed a bond of 1.38 Å. At a charge of −2, with three unpaired electrons and 91% of the atoms' spin on one Co, it has 4 O at 1.86 to 2.06 Å, where Ca had 8 O at 2.44 to 2.50 Å (of which 4 O are now 2.71 to 3.44 Å away), and lies 1.0 Å off the site, and one O atom has moved 1.1 Å off its site.", "At a charge of +3, HSE06 leaves a force of 1.3 eV/Å, net of any in the perfect cell, on an atom, so that state might gain up to some tenths of an eV by relaxing.", "Where Co has a partly filled d or f shell, its levels are less sure, since its structures and spins come from semilocal functionals, and a hybrid too can misplace such a shell. That near the valence-band top, and at so high a charge, (+3/+1) may not lie in the gap at all, given the error of the correction for the cell's size.", "In the study in r²SCAN, the last hole at a charge of +3 is bound hardly more deeply, if at all, than one that traps itself in the perfect crystal, which gains 0.82 eV with its self-interaction avoided. So it may belong or pass to the host, and that charge may not be stable. HSE06 often makes so wide a gap too narrow, by a few tenths of an eV or, in the widest, by over 2 eV, so levels may lie further from one edge or both than is given, and one just inside the true gap may be missed.", "Another form of this crystal is 1 meV per atom lower, so this one may be unstable to a distortion that this supercell can't hold."]}, "run_times": {"this_property": ["Our DFT code, r²SCAN single point (12 atoms, 75 k-points): 6 s on 4 vCPUs (AMD EPYC).", "Our DFT code, HSE06 single point with band energies (12 atoms, 32 k-points, bands at 1 k-point): 21 s on 16 vCPUs (AMD EPYC).", "Our DFT code, r²SCAN single point with band energies (12 atoms, 128 k-points, bands at 4 k-points): 9 s on 4 vCPUs (AMD EPYC).", "Our DFT code, r²SCAN DFPT Γ-point phonons, permittivity and Born charges with their ground state (12 atoms, 75 k-points, further k-points of its own for the field's response): 24 s on 16 vCPUs (Intel Xeon).", "pydefect, finite-size charge corrections, 52 runs: 2 to 3 s each on 4 vCPUs, summing to 1.8 min.", "Its runs, timed or not, include those on the perfect crystal, and the semilocal search for the defect's structures."]}}